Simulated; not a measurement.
{"film": "amorphous In–Zn oxide (In:Zn = 1:2)", "defect": "one N in place of an O", "series": "N atoms in place of O in amorphous In–Zn oxide (In:Zn = 1:2), from site to site", "method": "Plane-wave PAW DFT in our DFT code, at the one k-point (¼, ¼, ¼) and at the film's own fixed lattice. r²SCAN found the structures, with the middle of a smooth cutoff at 330 eV in the searches and then at 540 eV. HSE06, DD-PBE0 and HISS are single points at those structures, at 510 eV. DD-PBE0 has 1/ε∞ = 0.249 of exact exchange, by the film's calculated ε∞, and HISS is a double range-separated hybrid. An even number of electrons was relaxed without spin, and then tested for a lower magnetic state in r²SCAN, but not in the hybrids. \"HSE06, relaxed\" is no single point, but has each structure converged again in HSE06. At each charge DFT relaxed starting structures about the site. Where a first round of those gave a form of the wanted sort, with an even number of electrons, a learned potential proposed more. The lowest form of that sort was taken, which needn't be the lowest in the cell. Where hops were searched, it then settled, step by step, into any lower minimum that it reaches with its charge kept, either over less than 0.2 eV or, if that minimum is no hop away, by a way no higher than its lowest hop. The film wasn't annealed about it. At −1 it's the ion N³⁻ at the chosen O's site, or within 2.5 Å of it. At 0 that N has one hole, and at +1 it's bonded to a neighbouring O, wherever the two then lie. A lone N with two holes, or one that is bonded to several O, wasn't searched. A single hole counts as trapped if two atoms have at least 0.45 of its spin in r²SCAN, by Hirshfeld's moments. r²SCAN tends to spread a hole, and to distort the film too little about it. It may find none where a hybrid would, and the hybrids' single points may bind one too weakly. That, or a missed form, would make the correlation energy U too low. A formation energy has the Fermi level at the same method's conduction edge, counts N from ½N₂ and O from ½O₂ at rest, and has Kumagai and Oba's correction for a charge's images. A level (q/q′) is the Fermi level at which those charges' lowest forms tie. Unless they say otherwise, levels are counted from the same method's conduction edge in the perfect cell, with its atoms at rest, so a positive one is in the band. The valence edge is that cell's highest filled level, and a level under it means that the holes would rather be in the band. Two charges' forms may lie at different places, and what is calculated from both then includes the energy of that move. The edges are from a 2×2×2 mesh through Γ. Electrons that spread over more than a quarter of the atoms are the band's, and give no value. Atoms' charges and spins, lengths and harmonic wavenumbers are r²SCAN's, the last with all but the defect's own atoms held. A free energy adds the ideal gases, those atoms' modes and an O₂'s spin states, less the chosen O's three modes for each O of the film that those atoms include or replace, and no other change in the film's vibrations or edges. To see whether the glass itself had relaxed, each of r²SCAN's forms was undone and relaxed, which can miss a gain. A form one hop away wasn't, and may include one. It's the end of a hop that was recorded, and others may end lower. In, Ga and Zn count as bonded to O, F or N within 2.65, 2.35 and 2.5 Å, and to Cl within 0.35 more. Two anions are bonded within 2.1 Å, or 2.3 with Cl. A metal's count of O leaves out an added O₂. Its bond to O is broken or made if it passes that length by 0.15 Å on both sides. Coordinates are in Å from the middle of the defect's anions, or from the O that has most of a lone hole, as are a form's distances to the chosen site and to other forms. The film's change leaves out any atom that is added or taken out, with its bonds.", "film's_making": "The film is modelled by 7 cubic, periodic and stoichiometric cells of 156 atoms, with no surface and no hydrogen of their own. A learned potential cooled each from a melt, at 10 K/ps from 1,900 to 700 K, at no pressure. 1 more of this film's cells was dropped for beginning to crystallise. r²SCAN relaxed the cells to zero pressure, though a cube keeps a shear stress of about 1 GPa, and aged them: it put a vacancy (neutral, and +2) or a proton at each O, or a hydride beside each metal atom, relaxed, undid that and relaxed again, and kept any form that was over 0.04 eV lower with no O–O or metal–metal bond. A wider search can still find lower ones. A sputtered or ALD film isn't made so, and its structure may differ.", "known_errors": "At 30 sites of ten such defects in three compositions, r²SCAN's search was repeated with up to twice the starts and other random shakes. Of their 55 forms, 51 kept their energy within 0.05 eV. The other four differed by 0.3 to 0.5 eV (20 to 35% of r²SCAN's mean gap), two each way, so a search can miss a lower form. In cells four times as large, relaxed again in r²SCAN at the lower cutoff and with no new search, 55 formation energies moved by 0.13 eV, and 39 levels by 0.12 (root mean squares; both about 9% of that gap). Those of charged added O, of two holes and of two trapped electrons moved by up to 0.5. At the same structures, 16 r²SCAN levels differed in VASP by 0.04 eV, and 47 formation energies by 0.08 (root mean squares; 3 and 6% of that gap). From each method's conduction edge, 27 two-electron levels of added O, and of N, F or Cl in an O's place, lay on average 0.60 eV higher in r²SCAN than in the RPA with G₀W₀'s edge, and 0.42 higher in HSE06 (20 and 14% of G₀W₀'s gap). DD-PBE0's and HISS's differed from the RPA's by 2 and 4% of it (root mean squares).", "lab_check": "No energy or level of this defect in an amorphous film was compared with a measurement, so those and their trends with composition are unchecked. In crystals, the enthalpies of making Zn₃N₂, GaN and InN from their metals' oxides and N₂, with O₂ given off, were compared with measured ones, at 298 K and with r²SCAN's harmonic modes. HSE06's were 8% too low (0.39 eV for each N; a root mean square), which misses our bar of 0.2 eV, DD-PBE0's 8%, r²SCAN's 6% and HISS's 3%. HSE06's changes between metals were off by 22% of the measured changes, within our bar of 50%. In crystalline ZnO, the (0/−1) level's depth under the conduction edge was compared with a measured optical threshold. HSE06's was 45% too shallow (0.95 eV), which misses our bar of 0.3 eV, r²SCAN's 72%, DD-PBE0's 30% and HISS's 27%, though a threshold can overstate a level's depth. There HSE06 puts most of the neutral form's hole on N, as is observed. The level's change between oxides is unchecked. HSE06's gap of amorphous InGaZnO₄ is 21% under measured ones, and DD-PBE0's and HISS's are 8 to 9% over.", "cell": {"atoms": "In24 Zn48 O84", "side_Å": 12.48, "film's_density_g/cm³": 6.17}, "site": "cell 4, site 146 (In2Zn), an O that was chosen at random, apart from its cell's others", "that_O_in_the_perfect_film": {"its_metals_(and_how_many_O_each_has)": "Zn at 1.88 Å (4 O), In at 2.03 Å (5 O), In at 2.05 Å (5 O)", "Bader_charge_e": -1.28, "electron's_potential_energy_over_the_mean_at_O_eV": -0.01, "atoms_within_3.5_Å_of_it_xyz": "O 0.00 0.00 0.00; Zn 1.03 1.29 0.90; In -1.65 0.83 -0.84; In 0.26 -1.97 0.49; O 2.27 1.81 -0.53; O -1.54 -2.46 -0.55; O 2.42 -1.74 0.01; O -0.49 2.00 -2.31; O -3.09 -0.13 0.65; O 1.78 0.67 2.59; In 3.08 -0.05 -1.05; O 0.35 -1.95 2.65; O 0.50 3.03 1.59; O -2.48 -0.25 -2.42"}, "cell's_gap_eV": {"r²SCAN": 0.91, "HSE06": 2.02, "DD-PBE0": 2.7, "HISS": 2.91, "HSE06, relaxed": 2.09}, "calculated_static_permittivity_in_the_correction": 14.1, "charges": [{"charge": "+1", "starting_structures": "33", "it_is": "N bonded to an O", "bonds": ["O–N at 1.478 Å"], "its_anions": [{"atom": "O", "its_metals_(and_how_many_O_each_has)": "Zn at 2.13 Å (5 O), In at 2.21 Å (5 O)", "Bader_charge_e": -0.84}, {"atom": "N", "its_metals_(and_how_many_O_each_has)": "Zn at 1.92 Å (3 O), In at 2.08 Å (3 O), In at 2.13 Å (4 O)", "Bader_charge_e": -0.85}], "from_the_chosen_site_Å": 0.99, "film's_change": {"furthest_move": "O by 2.51 Å", "move_over_0.5_Å": "1 O, 3 Zn and 1 In", "bonds_broken": "1 In–O and 3 Zn–O", "bonds_made": "1 In–O and 4 Zn–O"}, "atoms_within_3.5_Å_xyz": "O 0.34 -0.01 -0.66; N -0.34 0.01 0.66; Zn 0.55 1.39 1.66; In -2.34 0.41 0.28; In -0.21 -1.96 1.43; In 2.47 -0.07 -0.10; O 1.91 1.94 0.30; Zn 0.96 -1.12 -2.37; O 1.97 -1.82 0.94; O -2.10 -2.31 0.34; O 1.83 0.66 -2.70; O -0.94 -1.26 -3.00; O 0.81 -2.91 -1.56; O -3.05 -0.25 -1.53; Zn 2.01 2.29 -1.67", "its_own_atoms'_wavenumbers_cm⁻¹": [813, 659, 593, 384, 315, 251], "highest_filled_Kohn–Sham_level,_where_it's_over_the_valence_edge_and_lies_at_the_defect,_from_the_conduction_edge_eV": {"r²SCAN": -0.6, "HSE06": -1.62, "DD-PBE0": -2.3, "HISS": -2.49, "HSE06, relaxed": -1.61}, "formation_energy_eV": {"r²SCAN": 5.27, "HSE06": 5.34, "DD-PBE0": 5.65, "HISS": 5.88, "HSE06, relaxed": 5.4}, "of_which_the_images'_correction_in_r²SCAN_eV": 0.08, "to_add_for_a_free_energy_eV": {"against": "1 bar of N₂ and 0.2 bar of O₂", "100 °C": -0.04}}, {"charge": "0", "starting_structures": "8, of which 1 shared their charge with a band, or had no bond to hold it", "its_anions": [{"atom": "N", "its_metals_(and_how_many_O_each_has)": "Zn at 1.87 Å (3 O), In at 2.07 Å (4 O), In at 2.09 Å (4 O)", "Bader_charge_e": -1.12, "spin": 0.77}], "atoms_with_at_least_0.1_of_the_hole's_spin": [{"atom": "N", "its_metals_(and_how_many_O_each_has)": "Zn at 1.87 Å (3 O), In at 2.07 Å (4 O), In at 2.09 Å (4 O)", "Bader_charge_e": -1.12, "spin": 0.77, "is_the_defect's_own_atom": true}], "from_the_chosen_site_Å": 0.23, "film's_change": {"furthest_move": "In by 0.19 Å"}, "atoms_within_3.5_Å_xyz": "N 0.00 0.00 0.00; Zn 1.13 1.27 0.78; In -1.58 0.82 -1.05; In 0.37 -2.03 0.32; O -1.43 -2.55 -0.75; O 2.38 1.79 -0.64; O -3.03 -0.18 0.47; O 2.55 -1.77 -0.19; O 1.95 0.65 2.44; O -0.37 1.97 -2.51; O 0.51 -2.01 2.49; O 0.65 3.03 1.46; In 3.24 -0.06 -1.21", "formation_energy_eV": {"r²SCAN": 4.53, "HSE06": 4.58, "DD-PBE0": 4.59, "HISS": 4.62, "HSE06, relaxed": 4.6}}, {"charge": "−1", "starting_structures": "24", "it_is": "a nitride ion", "its_anions": [{"atom": "N", "its_metals_(and_how_many_O_each_has)": "Zn at 1.90 Å (3 O), Zn at 2.05 Å (3 O), In at 2.08 Å (4 O), In at 2.10 Å (4 O)", "Bader_charge_e": -1.47}], "from_the_chosen_site_Å": 1.06, "film's_change": {"furthest_move": "Zn by 0.73 Å", "move_over_0.5_Å": "1 Zn"}, "atoms_within_3.5_Å_xyz": "N 0.00 0.00 0.00; Zn 1.50 1.16 0.17; Zn -1.54 -0.41 1.28; In -1.08 0.74 -1.62; In 0.80 -1.93 -0.26; O -2.84 -0.21 -0.20; O -0.97 -2.49 -1.43; O 1.12 -2.08 1.91; O 2.49 0.64 1.80; O 1.14 3.03 0.80; O -1.96 2.59 -1.02", "its_own_atoms'_wavenumbers_cm⁻¹": [640, 603, 438], "highest_filled_Kohn–Sham_level,_where_it's_over_the_valence_edge_and_lies_at_the_defect,_from_the_conduction_edge_eV": {"DD-PBE0": -2.16, "HISS": -2.29, "HSE06, relaxed": -1.55}, "formation_energy_eV": {"r²SCAN": 4.07, "HSE06": 3.87, "DD-PBE0": 3.58, "HISS": 3.76, "HSE06, relaxed": 3.84}, "of_which_the_images'_correction_in_r²SCAN_eV": 0.11, "to_add_for_a_free_energy_eV": {"against": "1 bar of N₂ and 0.2 bar of O₂", "100 °C": -0.04}}], "between_the_charges'_forms_in_r²SCAN_Å": {"+1 and 0": 1.2, "+1 and −1": 2.0, "0 and −1": 0.8}, "levels_from_the_conduction_edge_eV": {"(+1/−1)": {"r²SCAN": -0.6, "HSE06": -0.73, "DD-PBE0": -1.03, "HISS": -1.06, "HSE06, relaxed": -0.78}, "(+1/0)": {"r²SCAN": -0.75, "HSE06": -0.76, "DD-PBE0": -1.06, "HISS": -1.26, "HSE06, relaxed": -0.8}, "(0/−1)": {"r²SCAN": -0.45, "HSE06": -0.71, "DD-PBE0": -1.0, "HISS": -0.86, "HSE06, relaxed": -0.76}}, "those_levels_over_the_valence_edge_eV": {"(+1/−1)": {"r²SCAN": 0.31, "HSE06": 1.28, "DD-PBE0": 1.66, "HISS": 1.85, "HSE06, relaxed": 1.31}, "(+1/0)": {"r²SCAN": 0.17, "HSE06": 1.26, "DD-PBE0": 1.63, "HISS": 1.65, "HSE06, relaxed": 1.29}, "(0/−1)": {"r²SCAN": 0.46, "HSE06": 1.3, "DD-PBE0": 1.69, "HISS": 2.05, "HSE06, relaxed": 1.34}}, "correlation_energy_U,_the_second_electron's_level_less_the_first's_eV": {"r²SCAN": 0.29, "HSE06": 0.04, "DD-PBE0": 0.06, "HISS": 0.4, "HSE06, relaxed": 0.05}, "stablest_of_these_charges_at_the_conduction_edge,_before_any_hop": {"r²SCAN": "−1", "HSE06": "−1", "DD-PBE0": "−1", "HISS": "−1", "HSE06, relaxed": "−1"}, "those_methods_agree_on_it": true, "formation_energy_of_this_site's_bare_vacancy,_before_any_settling_elsewhere,_by_charge_eV": {"+2": {"r²SCAN": 3.68, "HSE06": 3.87, "DD-PBE0": 4.48, "HISS": 4.87, "HSE06, relaxed": 3.96}, "0": {"r²SCAN": 3.03, "HSE06": 2.81, "DD-PBE0": 2.83, "HISS": 3.22, "HSE06, relaxed": 2.82}}, "energy_of_filling_it_from_½N₂,_with_electrons_at_the_conduction_edge_eV": {"from charge 0 to −1": {"r²SCAN": 1.04, "HSE06": 1.05, "DD-PBE0": 0.76, "HISS": 0.55, "HSE06, relaxed": 1.02}, "from charge +2 to −1": {"r²SCAN": 0.39, "HSE06": 0.0, "DD-PBE0": -0.9, "HISS": -1.11, "HSE06, relaxed": -0.12}}, "note_on_the_runs": "A run of rough relaxations has up to four, with the time of all and the steps of the longest.", "run_times": ["rough r²SCAN relaxations of a search, in our DFT code, 33 runs (156 atoms): 126 to 1,610 s each on 4 vCPUs (AMD EPYC, Intel Xeon).", "relaxations with a learned potential, and not DFT, 2 runs (156 atoms): 6 s each on one shared H100.", "r²SCAN relaxation and single point, in our DFT code, 3 runs (156 atoms): 160 to 508 s each on 8 vCPUs (AMD EPYC, Intel Xeon).", "single points in HSE06, DD-PBE0, HISS, with the search for lower states, in our DFT code, 3 runs (156 atoms): 39 to 100 s each on one H100.", "HSE06 relaxation and single point, in our DFT code, 3 runs (156 atoms): 22 to 43 s each on one H100.", "r²SCAN force constants by finite differences, in our DFT code, 3 runs (156 atoms): 181 to 404 s each on 8 vCPUs (AMD EPYC, Intel Xeon).", "the molecule N₂ in each method, with its modes, in our DFT code (2 atoms): 270 s on 8 vCPUs (AMD EPYC).", "the molecule O₂ in each method, in our DFT code (2 atoms): 65 s on one H200.", "rough r²SCAN relaxations of a search, in our DFT code (156 atoms): 7 s on one H200.", "r²SCAN relaxation and single point, in our DFT code (156 atoms): 18 s on one H200.", "single points in HSE06, DD-PBE0, HISS, with the search for lower states, in our DFT code (156 atoms): 35 s on one H200.", "HSE06 relaxation and single point, in our DFT code (156 atoms): 27 s on one H200.", "single points in r²SCAN, HSE06, DD-PBE0, HISS, with the search for lower states, in our DFT code (156 atoms): 111 s on one H200.", "single points in HSE06, with the search for lower states, in our DFT code (156 atoms): 34 s on one H200."]}